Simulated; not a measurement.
{"formula": "SrGeS2", "space_group": "Pm", "property": "band gap", "method": {"name": "HSE06, without phonons or spin–orbit coupling, but for the values that name the coupling", "program": "dft", "known_error": "In our tests on 150 semiconductors to which it gave 1 to 4 eV, HSE06 missed the measured gap by 0.3 eV on average, and was up to about 1 eV too narrow in ionic ones."}, "notes": ["HSE06's band edges were sought on its k-mesh, at points where the ground state's bands lie at or near their edges, and where its own levels pointed to a narrower gap. So a place that symmetry doesn't fix is usually taken from those bands, and is only rough.", "Coordinates of k are in the reciprocal axes of the conventional cell."], "structure": {"cell": {"a": 4.174, "b": 4.06, "c": 5.79, "beta": 106.62}, "sites": [["Sr", "1a", 0, 0, 0], ["Ge", "1b", 0.369, 0.5, 0.4667], ["S", "1a", 0.7091, 0, 0.4406], ["S", "1b", 0.4555, 0.5, 0.873]], "relaxed_in": "r²SCAN", "starting_structure": "a calculated one from the Alexandria database"}, "values": {"band_gap_eV": 1.4, "gap_type": "indirect, but nearly direct", "valence_top_at": "zone-boundary point k = (0.5, 0, −0.5)", "conduction_bottom_at": "near k = (0.49, 0, −0.41)", "least_direct_gap_eV": 1.41, "least_direct_gap_at": "near k = (0.49, 0, −0.41)", "band_gap_with_spin_orbit_eV": 1.39}, "ground_state": {"method": "r²SCAN", "program": "dft", "energy_above_hull_meV_per_atom": 68, "band_gap_eV": 1.09, "magnetic_order": "none"}, "notes_on_the_results": {"notes": ["At their nearest, the two edges' k-points lie 0.10 Å⁻¹ apart.", "The gap with spin–orbit coupling is HSE06's, less the 0.01 eV that the coupling takes from the gap in r²SCAN on this structure."]}, "run_times": {"this_property": ["HSE06 single point with band energies (4 atoms, 180 k-points, bands at 4 k-points): 15 s on 16 vCPUs (AMD EPYC).", "r²SCAN+SOC single point with band energies (4 atoms, 96 k-points, with a search for the band edges over many further k-points): 15 s on 16 vCPUs (AMD EPYC).", "Together these used 8.0 vCPU-minutes.", "Of these, the runs added for a study of the band edges with spin–orbit coupling (methods run: r²SCAN+SOC) used 4.0 vCPU-minutes.", "A calculation may also rest on runs that weren't added for it."]}}